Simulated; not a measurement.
{"formula": "C11H12Cl2N2OS2", "space_group": "P-1", "property": "relaxed structure and formation energy", "method": {"name": "r²SCAN+rVV10", "program": "dft", "known_error": "On molecular and organic crystals with hydrogen in our tests, none with a Hubbard U, it put 14 formation energies 0.1 eV per atom below their measured enthalpies, and made volumes 5% too small, on average. Its competing phases and elements may have used any of our builds. Put on one zero, their energies agreed within 0.13 meV per atom in nine of ten, but about one magnetic run in fifty ended in another state."}, "notes": ["The hull is built from a list of measured and predicted phases of these elements, in the same method. Most of those were relaxed by a learned potential and then loosely by DFT, which in a few left the potential's cell as it was.", "The formation energy leaves out zero-point energy, which matters with so much hydrogen.", "The cohesive energy is relative to free atoms, and not to free molecules.", "An organic compound can lie far above the hull and still keep, since its bonds change only over high barriers.", "The groups are judged by their atoms' distances, and leave out bonds to metals.", "A label such as C1 counts that element's sites, in the structure's order.", "The formation energy is relative to graphite, H₂ molecules, O₂ molecules, N₂ molecules, orthorhombic S₈ and Cl₂ molecules.", "Our list of phases has no other structure of this formula, so none was compared.", "In a crystal of molecules, the gap in r²SCAN+rVV10 was typically 35 to 45% narrower than by G₀W₀ in our tests."], "structure": {"cell": {"a": 8.769, "b": 8.965, "c": 10.069, "alpha": 66.56, "beta": 68.85, "gamma": 74.16}, "sites": [["C", "2i", 0.1079, 0.4683, 0.2339], ["C", "2i", 0.1245, 0.4003, 0.3789], ["C", "2i", 0.1305, 0.0236, 0.6521], ["C", "2i", 0.1842, 0.0676, 0.2], ["C", "2i", 0.2198, 0.5674, 0.1189], ["C", "2i", 0.2446, 0.1767, 0.815], ["C", "2i", 0.2521, 0.4324, 0.4106], ["C", "2i", 0.263, 0.3804, 0.5674], ["C", "2i", 0.3479, 0.5992, 0.1505], ["C", "2i", 0.3643, 0.5324, 0.2955], ["C", "2i", 0.3756, 0.8313, 0.5096], ["H", "2i", 0.006, 0.4473, 0.2101], ["H", "2i", 0.0335, 0.3271, 0.4681], ["H", "2i", 0.1366, 0.1869, 0.1298], ["H", "2i", 0.1887, 0.0753, 0.3037], ["H", "2i", 0.1792, 0.0724, 0.8882], ["H", "2i", 0.1943, 0.2783, 0.8591], ["H", "2i", 0.308, 0.0254, 0.1374], ["H", "2i", 0.376, 0.1412, 0.8094], ["H", "2i", 0.4075, 0.9406, 0.4125], ["H", "2i", 0.4017, 0.7224, 0.4776], ["H", "2i", 0.4426, 0.8134, 0.5885], ["H", "2i", 0.4643, 0.5574, 0.3192], ["O", "2i", 0.2995, 0.4744, 0.6095], ["N", "2i", 0.2228, 0.2301, 0.6651], ["N", "2i", 0.2542, 0.1013, 0.6056], ["S", "2i", 0.0646, 0.9125, 0.2391], ["S", "2i", 0.1569, 0.852, 0.6013], ["Cl", "2i", 0.1958, 0.6513, 0.9398], ["Cl", "2i", 0.4835, 0.7293, 0.0106]], "relaxed_in": "r²SCAN+rVV10", "before_relaxation": {"source": "a measured one from the Crystallography Open Database", "space_group": "P-1", "cell": {"a": 8.931, "b": 9.086, "c": 10.387, "alpha": 65.04, "beta": 69.17, "gamma": 74.89}, "sites": [["C", "2i", 0.1129, 0.47, 0.2384], ["C", "2i", 0.1264, 0.402, 0.3804], ["C", "2i", 0.1317, 0.0262, 0.6519], ["C", "2i", 0.175, 0.0691, 0.2005], ["C", "2i", 0.2223, 0.5674, 0.1267], ["C", "2i", 0.245, 0.1744, 0.808], ["C", "2i", 0.2508, 0.4341, 0.411], ["C", "2i", 0.261, 0.3812, 0.5649], ["C", "2i", 0.3469, 0.5998, 0.1566], ["C", "2i", 0.3604, 0.5342, 0.2981], ["C", "2i", 0.3668, 0.8366, 0.5179], ["H", "2i", 0.0285, 0.4495, 0.2183], ["H", "2i", 0.0522, 0.3345, 0.4557], ["H", "2i", 0.1319, 0.1725, 0.1386], ["H", "2i", 0.1717, 0.077, 0.2907], ["H", "2i", 0.1878, 0.082, 0.8731], ["H", "2i", 0.2043, 0.2609, 0.8464], ["H", "2i", 0.2847, 0.0404, 0.1498], ["H", "2i", 0.3581, 0.1429, 0.8009], ["H", "2i", 0.3932, 0.935, 0.4338], ["H", "2i", 0.3965, 0.7454, 0.486], ["H", "2i", 0.4248, 0.8187, 0.5864], ["H", "2i", 0.4435, 0.5572, 0.3181], ["O", "2i", 0.2951, 0.4747, 0.6036], ["N", "2i", 0.2217, 0.2312, 0.662], ["N", "2i", 0.2526, 0.104, 0.6048], ["S", "2i", 0.0568, 0.915, 0.242], ["S", "2i", 0.1554, 0.8565, 0.606], ["Cl", "2i", 0.2014, 0.6514, 0.9501], ["Cl", "2i", 0.483, 0.7274, 0.0179]]}}, "values": {"formation_energy_eV_per_atom": -0.094, "energy_above_hull_meV_per_atom": 317, "cohesive_energy_eV_per_atom": 4.56, "band_gap_eV": 3.1, "gap_is_direct": true, "least_direct_gap_eV": 3.1, "density_g_per_cm3": 1.6, "volume_Å3_per_atom": 11.16, "magnetic_order": "none", "covalent_groups_of_non_metals_per_formula_unit": {"C11H12Cl2N2OS2": 1}, "dimensions_of_bonding": 0, "is_polar": false, "nearest_neighbours_Å": {"C–H": 1.08, "C–O": 1.23, "C–N": 1.29, "C–C": 1.39, "C–Cl": 1.72, "C–S": 1.74}, "neighbours": {"C1, C2 and C10": "1 H at 1.08 to 1.09 Å and 2 C at 1.39 Å (C–C–C 120°)", "C3": "1 N at 1.29 Å and 2 S at 1.74 and 1.75 Å", "C4 and C11": "3 H at 1.09 Å and 1 S at 1.80 Å", "C5 and C9": "2 C at 1.39 to 1.40 Å (120° apart) and 1 Cl at 1.72 to 1.73 Å", "C6": "3 H (2 at 1.09 and 1 at 1.10 Å) and 1 N at 1.46 Å", "C7": "3 C (2 at 1.39 and 1 at 1.49 Å)", "C8": "1 O at 1.23 Å, 1 N at 1.36 Å and 1 C at 1.49 Å", "H1, H2, H3, H4, H5, H6, H7, H8, H9, H10, H11 and H12": "1 C at 1.08 to 1.10 Å", "O": "1 C at 1.23 Å", "N1": "2 C at 1.36 and 1.46 Å and 1 N at 1.42 Å", "N2": "1 C at 1.29 Å and 1 N at 1.42 Å (C–N–N 114°)", "S1 and S2": "2 C at 1.74 to 1.80 Å (100 to 104° apart)", "Cl1 and Cl2": "1 C at 1.72 to 1.73 Å"}, "lowest_mixture_of_other_formulas": [{"formula": "NH4Cl", "space_group": "P-43m", "share_of_atoms": 0.4, "formation_energy_eV_per_atom": -0.706, "structure_is_from": "the Materials Project"}, {"formula": "C", "share_of_atoms": 0.35}, {"formula": "H2O", "space_group": "R-3", "share_of_atoms": 0.1, "formation_energy_eV_per_atom": -1.067, "structure_is_from": "the Materials Project"}, {"formula": "CH4", "space_group": "I-43m", "share_of_atoms": 0.083, "formation_energy_eV_per_atom": -0.258, "structure_is_from": "the Materials Project"}, {"formula": "S", "share_of_atoms": 0.067}], "energy_above_that_mixture_meV_per_atom": 317}, "measured": ["Measured at 291 K: a = 8.931 Å, b = 9.086 Å, c = 10.387 Å, α = 65.04°, β = 69.17° and γ = 74.89° (Szczesio et al., Acta Crystallographica C, 2012; COD 2018441). The relaxed volume is 5.5% smaller. In the measured cell, the relaxed fractional coordinates put every atom but H within 0.14 Å of its measured place, and every H within 0.26 Å. A measured place of H is often rough, above all where it was found with X-rays, which hardly see H and put it too near the atom that it is bonded to."], "notes_on_the_results": {"notes": ["DFT reaches this structure both by itself and after a learned potential has taken the relaxation's first steps. No distortion of lower symmetry was looked for, except any that an order of spins or orbitals brings, so the crystal may be unstable against one.", "Its volume ends 5% smaller than in the measured structure from which it began. The calculation leaves out thermal and zero-point expansion.", "The strongest bonds, judged by their lengths, form separate C₁₁H₁₂ON₂S₂Cl₂ groups, and the shortest contact between those is H–O at 2.32 Å. Between atoms other than H it is C–O at 3.13 Å.", "No moments survive from a start with parallel spins.", "The band gap is direct, at the zone-boundary point k = (0.5, 0.5, 0). Here k is in the reciprocal axes of the conventional cell."]}, "run_times": {"relaxation_and_ground_state": ["The learned potential PET-MAD, first guess at the structure, which DFT may not use (60 atoms): 43 s on 4 vCPUs (AMD EPYC).", "r²SCAN+rVV10 single point, 2 runs (60 atoms, spin-polarised): 12 s (12 k-points) and 13 s (18 k-points) on 16 vCPUs (AMD EPYC).", "r²SCAN+rVV10 relaxation, 3 runs (60 atoms): from 27 s (72 k-points, 2 steps) to 44 s (12 k-points, 11 steps) on 16 vCPUs (AMD EPYC), summing to 1.7 min.", "r²SCAN+rVV10 single point with band energies, 3 runs (60 atoms, 3×3×3 k-mesh): from 18 s (bands at 30 k-points) to 32 s (bands at 76 k-points) on 16 vCPUs (AMD EPYC), summing to 76 s.", "Together these used 58 vCPU-minutes."]}}